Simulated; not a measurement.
{"formula": "Gd7CoI12", "space_group": "P1", "property": "relaxed structure and formation energy", "method": {"name": "r²SCAN+rVV10", "program": "our DFT code", "known_error": "On compounds with a large volume per atom in our tests, it missed measured formation enthalpies by 0.06 eV per atom and volumes by 1.7% on average. Its competing phases and elements may have used any of our builds. Put on one zero, their energies agreed within 0.13 meV per atom in nine of ten, but about one magnetic run in fifty ended in another state."}, "notes": ["The values with spin–orbit coupling rest on a further run, with no atom moved and the spins started along c. All the others leave it out. In our tests on six compounds, our DFT code and VASP differed by 0.01 eV per atom on average in the coupling's effect on the formation energy.", "The hull is built from a list of measured and predicted phases of these elements, in the same method. Most of those were relaxed by a learned potential and then loosely by DFT, which in a few left the potential's cell as it was.", "In our tests the cohesive energies of 22 transition metals missed by 0.4 eV per atom on average, and a compound carries its elements' errors in proportion.", "A label such as Gd1 counts that element's sites, in the structure's order.", "Without a U, the gap in r²SCAN+rVV10 of a compound with moments on an open d shell can be several times too narrow.", "r²SCAN+rVV10 can choose the wrong magnetic order, or give one to a crystal that really has none."], "caution": "Some of these results are doubtful; see the notes after them.", "structure": {"cell": {"a": 9.592, "b": 9.616, "c": 9.651, "alpha": 107.54, "beta": 107.38, "gamma": 107.6}, "sites": [["Gd", "1a", 0, 0, 0], ["Gd", "1a", 0.0603, 0.6032, 0.202], ["Gd", "1a", 0.1342, 0.3341, 0.4107], ["Gd", "1a", 0.3268, 0.3993, 0.1318], ["Gd", "1a", 0.5565, 0.828, 0.6244], ["Gd", "1a", 0.7354, 0.2028, 0.0707], ["Gd", "1a", 0.9232, 0.2623, 0.7938], ["Co", "1a", 0.0328, 0.3027, 0.1059], ["I", "1a", 0.109, 0.9843, 0.3324], ["I", "1a", 0.1958, 0.6987, 0.5765], ["I", "1a", 0.2621, 0.3836, 0.7874], ["I", "1a", 0.353, 0.0726, 0.0299], ["I", "1a", 0.4269, 0.7766, 0.266], ["I", "1a", 0.5071, 0.4673, 0.4968], ["I", "1a", 0.5535, 0.1604, 0.7125], ["I", "1a", 0.6401, 0.8277, 0.957], ["I", "1a", 0.7121, 0.5322, 0.179], ["I", "1a", 0.799, 0.2273, 0.4204], ["I", "1a", 0.8906, 0.9078, 0.6265], ["I", "1a", 0.9598, 0.6218, 0.8725]], "relaxed_in": "r²SCAN+rVV10", "before_relaxation": {"source": "a calculated one from the Open Quantum Materials Database", "space_group": "R-3", "cell": {"a": 15.731, "c": 11.033}, "sites": [["Gd", "3a", 0, 0, 0], ["Gd", "18f", 0.0419, 0.1551, 0.3655], ["Co", "3b", 0, 0, 0.5], ["I", "18f", 0.0191, 0.5866, 0.1579], ["I", "18f", 0.0492, 0.1761, 0.8362]]}}, "values": {"formation_energy_eV_per_atom": -1.391, "energy_above_hull_meV_per_atom": 9, "cohesive_energy_eV_per_atom": 4.01, "band_gap_eV": 0.11, "gap_is_direct": false, "least_direct_gap_eV": 0.17, "density_g_per_cm3": 6.09, "volume_Å3_per_atom": 36.54, "magnetic_order": "ferrimagnetic", "kind_of_order_is_decided_in_this_method": true, "net_moment_μB_per_formula_unit": 21.01, "formation_energy_with_spin_orbit_eV_per_atom": -1.376, "band_gap_with_spin_orbit_eV": 0.1, "dimensions_of_bonding": 3, "is_polar": true, "nearest_neighbours_Å": {"Gd–Co": 2.59, "Gd–I": 3.05}, "neighbours": {"Gd1, Gd2, Gd3, Gd4, Gd6 and Gd7": "1 Co at 2.59 to 2.74 Å, 5 I at 3.10 to 3.36 Å and 4 Gd at 3.69 to 3.83 Å", "Gd5": "6 I at 3.05 to 3.14 Å [GdI₆ octahedron, angles 85 to 101°]", "Co": "6 Gd at 2.59 to 2.74 Å [octahedron]", "I1, I3, I4, I9, I10 and I12": "3 Gd at 3.10 to 3.36 Å", "I2, I5, I6, I7, I8 and I11": "3 Gd at 3.05 to 3.21 Å"}, "lowest_mixture_of_other_formulas": [{"formula": "GdI2", "space_group": "R3m", "share_of_atoms": 0.675, "formation_energy_eV_per_atom": -1.533, "structure_is_from": "Alexandria"}, {"formula": "Gd4CoI5", "space_group": "P-1", "share_of_atoms": 0.25, "formation_energy_eV_per_atom": -1.209, "structure_is_by_analogy": true}, {"formula": "GdCoI", "space_group": "P-3m1", "share_of_atoms": 0.075, "formation_energy_eV_per_atom": -0.843, "structure_is_from": "OQMD"}], "energy_above_that_mixture_meV_per_atom": 9}, "measured": ["Measured on Gd7CoI12 (R-3): volume 36.61 Å³/atom (110 K, diffraction)."], "notes_on_the_results": {"notes": ["DFT reaches this structure both by itself and after a learned potential has taken the relaxation's first steps. No distortion of lower symmetry was looked for, except any that an order of spins or orbitals brings, so the crystal may be unstable against one.", "The crystal's relaxation began in space group R-3 with 20 atoms in the primitive cell, and didn't keep that symmetry.", "Through its 5 to 6 I, each Gd shares edges with 2 to 6 Gd, and corners with 0 to 6 Gd (Gd–I–Gd 72 to 173°). That count leaves out Co.", "The formation energy is relative to ferromagnetic hcp Gd, ferromagnetic fcc Co (lower in r²SCAN+rVV10 than its usual form) and solid I₂.", "Another structure of this formula, in space group R-3, lies 4 meV per atom above the crystal, which counts as a tie, and has nearly the same volume.", "The band gap runs from the top of the valence bands at the zone-boundary point k = (0, 0.5, −0.5) in the minority spin to the bottom of the conduction bands at Γ in the other. The least direct gap within one spin lies at the zone-boundary point k = (0, 0.5, −0.5). Here k is in the reciprocal axes of the conventional cell.", "Spin–orbit coupling changes the gap by at most a third, and on average narrows the direct gaps by under a third of the least one, so the bands are taken not to be inverted by it. Its band edges weren't searched for again with spin–orbit coupling, so its gap with that may be too wide."]}, "run_times": {"relaxation_and_ground_state": ["Our DFT code, r²SCAN+rVV10 single point, 11 runs (spin-polarised): from 1.9 min (20 atoms, 3×3×3 k-mesh) to 18 min (20 atoms, 2×2×2 k-mesh) on 16 vCPUs (AMD EPYC), summing to 66 min.", "Our DFT code, r²SCAN+rVV10 relaxation, 17 runs (spin-polarised): from 38 s (20 atoms, 4×4×4 k-mesh, 2 steps) to 5.6 min (20 atoms, 160 k-points, 2 steps) on 16 vCPUs (AMD EPYC), summing to 61 min.", "Our DFT code, r²SCAN+rVV10 single point, 28 runs (spin-polarised, light settings): from 20 s to 4.2 min (both of those: 20 atoms, 54 k-points) on 16 vCPUs (AMD EPYC), summing to 38 min.", "Our DFT code, r²SCAN+rVV10 single point with band energies, 3 runs (20 atoms, spin-polarised): from 79 s (3×3×3 k-mesh, bands at 16 k-points) to 10 min (160 k-points, bands at 125 k-points) on 16 vCPUs (AMD EPYC), summing to 17 min.", "Our DFT code, r²SCAN+rVV10+SOC single point with band energies (20 atoms, 3×3×3 k-mesh, bands at 16 k-points): 5.0 min on 16 vCPUs (AMD EPYC).", "Together these used 50 vCPU-hours."]}}